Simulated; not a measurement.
{"material": "amorphous Al₇₄Hf₁₆Lu₁₀ oxide", "nominal_atomic_percent": {"Al": 28.68, "Hf": 6.2, "Lu": 3.88, "O": 61.24}, "how_its_cells_were_made": "The learned potential PET-MAD-S 1.6 cooled 6 melts of about 99 atoms (starting temperature 3100 to 3400 K) at 69 to 76 K/ps, with its pressure corrected to DFT's, to 45% of their starting temperature, and then to 300 K in a few ps. VASP, in r²SCAN+rVV10 without spin, then relaxed each glass's atoms and volume at 0 K. Springs kept the hot anions from pairing. So fast a quench leaves more disorder than a real glass has, and the composition may really crystallise or unmix.", "cell": "Number 6 of 6. One cell's values scatter about the glass's.", "atoms_in_the_cell": {"Al": 30, "Hf": 6, "Lu": 4, "O": 63}, "structure": {"method": "A learned potential's quench, last relaxed in r²SCAN+rVV10 by our DFT code.", "cubic_cell_side_angstrom": 10.519, "positions_angstrom": {"Al": [[1.85, 3.64, 6.6], [9.47, 3.04, 5.36], [0.12, 10.03, 0.56], [6.12, 3.21, 5.78], [3.15, 10.43, 0.03], [6.72, 1.5, 3.14], [10.2, 4.04, 2.72], [3.09, 2.92, 9.52], [4.91, 10.05, 2.94], [7.33, 2.89, 0.47], [9.91, 5.83, 6.48], [3.61, 1.64, 1.98], [10.02, 0.83, 7.79], [2.44, 0.98, 6.85], [2.39, 2.91, 4.11], [10.16, 2.96, 10.31], [9.82, 6.98, 1.19], [0.93, 5.29, 9.04], [9.42, 1.28, 2.26], [8.43, 8.87, 7.48], [3.63, 7.92, 1.9], [3.68, 8.72, 5.68], [0.96, 8.83, 6.91], [7.57, 5.01, 4.62], [3.01, 6.58, 7.52], [1.71, 8.13, 9.95], [5.63, 1.36, 8.72], [9.22, 0.45, 4.79], [7.88, 0.0, 9.9], [8.39, 5.43, 9.34]], "Hf": [[5.26, 4.97, 9.67], [6.0, 10.36, 6.21], [7.01, 7.53, 1.46], [6.24, 6.53, 6.88], [1.77, 9.84, 3.54], [5.25, 4.57, 2.66]], "Lu": [[5.44, 8.58, 9.35], [2.08, 4.9, 1.28], [2.16, 6.14, 4.29], [9.23, 7.97, 4.57]], "O": [[6.98, 1.56, 9.9], [5.78, 1.83, 6.83], [9.1, 4.47, 3.96], [1.12, 3.85, 10.0], [0.07, 4.1, 6.29], [4.61, 6.49, 8.26], [1.55, 6.39, 10.2], [7.98, 9.54, 5.85], [3.59, 3.38, 2.48], [0.01, 5.49, 1.71], [5.37, 8.47, 2.21], [7.83, 2.36, 2.02], [8.17, 6.29, 5.82], [9.84, 5.64, 8.33], [6.57, 10.27, 8.2], [1.77, 2.07, 5.63], [10.31, 2.73, 1.51], [10.4, 9.71, 4.52], [10.19, 1.96, 8.99], [6.74, 5.85, 3.17], [4.88, 2.95, 9.06], [1.01, 0.02, 7.34], [9.29, 1.4, 6.3], [0.46, 0.1, 2.16], [2.96, 1.73, 0.33], [5.33, 1.09, 2.06], [2.94, 4.23, 5.25], [7.82, 3.54, 5.79], [5.84, 4.99, 5.63], [2.67, 1.28, 3.46], [8.18, 0.36, 3.35], [2.0, 7.95, 8.11], [2.02, 5.16, 7.66], [3.36, 10.14, 1.8], [3.84, 10.39, 6.55], [6.9, 5.15, 8.4], [6.0, 3.06, 3.95], [5.88, 0.32, 4.3], [3.82, 9.21, 4.02], [3.4, 6.93, 5.87], [1.98, 7.93, 2.7], [8.6, 3.87, 10.2], [9.12, 0.41, 0.59], [2.52, 2.45, 7.91], [3.75, 6.07, 2.41], [9.91, 2.01, 3.96], [9.91, 8.03, 6.94], [7.05, 9.12, 0.16], [7.29, 7.72, 8.12], [8.41, 6.54, 0.18], [4.47, 0.07, 9.41], [9.08, 10.05, 8.6], [0.08, 8.29, 0.35], [5.41, 8.38, 6.29], [3.43, 8.31, 0.09], [5.72, 6.65, 0.2], [1.34, 4.15, 3.32], [8.81, 7.72, 2.48], [0.27, 6.55, 5.1], [6.02, 4.05, 0.89], [3.45, 4.54, 10.22], [1.93, 8.93, 5.47], [1.54, 9.99, 10.02]]}}, "density": {"method": "The volume that VASP's r²SCAN+rVV10 gave after the learned potential's quench.", "known_error": "It was 4% from the measured density (root mean square) in 45 oxide glasses and dense films.", "g_per_cm3": 5.12}, "thermal_conductivity": {"method": "Calculated by the harmonic theory of Allen and Feldman, in r²SCAN+rVV10 without spin, by our plane-wave PAW DFT code. That relaxed the cell's atoms again at its volume, to 0.003 eV/Å, and found its force constants by perturbation theory, at 500 eV and Γ. They were interpolated to 4×4×4 wavevectors, with the long-ranged forces of the Born charges. A mode's diffusivity sums its couplings to the others by the heat flux, and we gave that sum's delta function a Gaussian's standard deviation of 1.4 meV, which is four spacings of the lower half of the modes. The modes have Bose–Einstein statistics, and the structure is frozen at every temperature. Anharmonicity, the long free paths of sound waves, any electrons' heat and a film's interfaces are left out.", "known_error": "It usually reads low, and it failed its check on films. For about 55 bulk oxide glasses at room temperature, it gave a median 0.8 of the measured value, and 0.65 to 1.1 for eight in ten. About a quarter of those were measured as diffusivities, which we multiplied by our own heat capacities. For 19 oxide and nitride films the median was 0.8 too, but that range was 0.5 to 1.6, and it predicted the changes between one laboratory's films no better than assuming none. In–Zn and In–Ga–Zn oxides read 0.45 to 0.75, and no oxide of Hf or Zr could be checked. Other temperatures are nearly unchecked, and the cold values can be much lower still, as Si₃N₄'s was at 100 K.", "at_300_k_w_per_m_k": 1.08, "along_x_y_and_z_at_300_k_w_per_m_k": [1.02, 1.14, 1.08], "by_temperature_w_per_m_k": {"100 K": 0.422, "150 K": 0.654, "200 K": 0.838, "250 K": 0.976, "300 K": 1.08, "400 K": 1.21, "500 K": 1.29, "600 K": 1.33}}, "dielectric_response": {"method": "Perturbation theory in r²SCAN+rVV10 by our DFT code, on a shifted 2×2×2 mesh, with the ions' part from the harmonic modes at Γ. One soft mode can dominate that part in a cell.", "known_error": "These weren't themselves checked against measurements. In 356 oxide cells both constants were a median 2% above those of a method in VASP, whose static constant erred by about 25% against measured oxides. That one was 1.6 to 1.8 times too high for five of nine films with much La or Zr, and only 0.4 to 0.6 of the four highest measured constants, those of Nb₂O₅, SrTa₂O₆, LaLuO₃ and a bismuth borate.", "electronic_dielectric_constant": 3.21, "static_dielectric_constant": 13.2, "mean_born_charges_e": {"Al": 2.83, "Hf": 4.7, "Lu": 3.56, "O": -2.02}}, "run_times": ["r²SCAN+rVV10 relaxation, perturbation theory with a field and Allen–Feldman sums in our DFT code (103 atoms): 431 s on 16 vCPUs (AMD EPYC)."]}